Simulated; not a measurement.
{"formula": "Mg30CoTiO32", "space_group": "P4/mmm", "property": "relaxed structure and formation energy", "method": {"name": "r²SCAN+U (U = 2.3 eV on Co and 1.4 eV on Ti)", "program": "dft", "known_error": "On oxides and halides with a U in our tests, it missed measured formation enthalpies by 0.03 eV per atom and volumes by 1% on average. Its competing phases and elements may have used any of our builds. Put on one zero, their energies agreed within 0.13 meV per atom in nine of ten, but about one magnetic run in fifty ended in another state."}, "notes": ["A learned potential took the relaxation's first steps, and DFT finished it. No distortion of lower symmetry was looked for, except any that an order of spins or orbitals brings, so the crystal may be unstable against one.", "The hull is built from a list of measured and predicted phases of these elements, in the same method. Most of those were relaxed by a learned potential and then loosely by DFT, which in a few left the potential's cell as it was.", "The energies of the metals with a U, and of O₂, F₂ and Cl₂, each have a shift that is fitted to measured formation enthalpies.", "A label such as Mg1 counts that element's sites, in the structure's order.", "The formation energy is relative to hcp Mg, Co's fitted energy, Ti's fitted energy and O₂'s fitted energy.", "In our tests on oxides, the gap in r²SCAN with a U missed measured ones by 0.5 eV on average, and was about as often too wide as too narrow.", "r²SCAN+U can choose the wrong magnetic order, or give one to a crystal that really has none."], "caution": "Some of these results are doubtful; see the notes after them.", "values": {"formation_energy_eV_per_atom": -2.975, "energy_above_hull_meV_per_atom": 40, "band_gap_eV": 1.62, "density_g_per_cm3": 3.74, "volume_Å3_per_atom": 9.36, "magnetic_order": "ferromagnetic", "kind_of_order_is_decided_in_this_method": false, "net_moment_μB_per_formula_unit": 3.0, "dimensions_of_bonding": 3, "is_polar": false, "nearest_neighbours_Å": {"Ti–O": 1.97, "Mg–O": 2.02, "Co–O": 2.2}, "neighbours": {"Mg1, Mg2, Mg3, Mg4, Mg5, Mg6, Mg7 and Mg8": "6 O at 2.02 to 2.15 Å [MgO₆ octahedron, angles 85 to 97°]", "Co": "6 O (4 at 2.20 and 2 at 2.24 Å) [CoO₆ octahedron]", "Ti": "6 O (2 at 1.97 and 4 at 2.12 Å) [TiO₆ octahedron]", "O1, O3, O4, O5 and O8": "6 Mg at 2.09 to 2.12 Å", "O2": "1 Ti at 1.97 Å, 4 Mg at 2.13 Å and 1 Co at 2.24 Å", "O6": "5 Mg (1 at 2.02, 2 at 2.06 and 2 at 2.10 Å) and 1 Co at 2.20 Å", "O7": "5 Mg (1 at 2.10, 2 at 2.12 and 2 at 2.15 Å) and 1 Ti at 2.12 Å"}, "shortest_distances_of_other_pairs_Å": {"Mg–Mg": 2.94, "Mg–Co": 2.96, "Mg–Ti": 3.0}, "lowest_mixture_of_other_formulas": [{"formula": "MgO", "space_group": "Fm-3m", "share_of_atoms": 0.906, "formation_energy_eV_per_atom": -3.047, "structure_is_from": "the Materials Project"}, {"formula": "MgTiO3", "space_group": "R-3", "share_of_atoms": 0.078, "formation_energy_eV_per_atom": -3.251, "structure_is_from": "the Materials Project"}, {"formula": "Co", "share_of_atoms": 0.016}], "energy_above_that_mixture_meV_per_atom": 40}, "structure": {"cell": {"a": 8.435, "c": 8.42}, "sites": [["Mg", "1a", 0, 0, 0], ["Mg", "1b", 0, 0, 0.5], ["Mg", "2e", 0, 0.5, 0.5], ["Mg", "2f", 0, 0.5, 0], ["Mg", "4j", 0.2519, 0.2519, 0], ["Mg", "4k", 0.2485, 0.2485, 0.5], ["Mg", "8s", 0.2499, 0, 0.2489], ["Mg", "8t", 0.2483, 0.5, 0.2448], ["Co", "1c", 0.5, 0.5, 0], ["Ti", "1d", 0.5, 0.5, 0.5], ["O", "2g", 0, 0, 0.2509], ["O", "2h", 0.5, 0.5, 0.2666], ["O", "4i", 0, 0.5, 0.2522], ["O", "4l", 0.2487, 0, 0], ["O", "4m", 0.2499, 0, 0.5], ["O", "4n", 0.239, 0.5, 0], ["O", "4o", 0.2491, 0.5, 0.5], ["O", "8r", 0.2508, 0.2508, 0.2504]], "relaxed_in": "r²SCAN+U (U = 2.3 eV on Co and 1.4 eV on Ti)", "before_relaxation": {"source": "a calculated one from the Materials Project", "space_group": "P4/mmm", "cell": {"a": 8.536, "c": 8.523}, "sites": [["Mg", "1a", 0, 0, 0], ["Mg", "1b", 0, 0, 0.5], ["Mg", "2e", 0, 0.5, 0.5], ["Mg", "2f", 0, 0.5, 0], ["Mg", "4j", 0.2521, 0.2521, 0], ["Mg", "4k", 0.2486, 0.2486, 0.5], ["Mg", "8s", 0.25, 0, 0.2489], ["Mg", "8t", 0.2491, 0.5, 0.245], ["Co", "1c", 0.5, 0.5, 0], ["Ti", "1d", 0.5, 0.5, 0.5], ["O", "2g", 0, 0, 0.2508], ["O", "2h", 0.5, 0.5, 0.265], ["O", "4i", 0, 0.5, 0.2522], ["O", "4l", 0.2489, 0, 0], ["O", "4m", 0.2501, 0, 0.5], ["O", "4n", 0.2397, 0.5, 0], ["O", "4o", 0.2504, 0.5, 0.5], ["O", "8r", 0.2508, 0.2508, 0.2506]]}}, "notes_on_the_results": {"notes": ["Another state ties with parallel spins, which are shown by convention.", "The lowest orders that were compared lie within 1 meV per magnetic atom of each other, so in this method the crystal would order only below about 10 K, if at all, unless other pairs of spins couple more strongly.", "Through its 6 O, each Mg shares edges with 10 to 12 Mg, 0 to 1 Co and 0 to 1 Ti, and corners with 4 to 6 Mg (Mg–O–Mg 170 to 180°), 0 to 2 Co and 0 to 2 Ti. Through its 6 O, Co shares edges with 12 Mg, and corners with 4 Mg and 2 Ti. Through its 6 O, Ti shares edges with 12 Mg, and corners with 4 Mg and 2 Co.", "No other structure of this formula was found to lie lower.", "The lowest calculated mixture of competing phases rests on the fitted energy of Co, with which that metal's compounds are usually off by 0.1 eV for each of its atoms, and seldom by over 0.3. Alloys and other metal-rich compounds of Co are left out in r²SCAN+U, and one of them might lower the mixture.", "The magnetic order is undecided, since the lowest states are too close to rank with confidence.", "The gap depends on the order: in r²SCAN+U and on the same k-points, another state, with opposed spins and no net moment, has a gap that is 0.05 eV wider.", "Occupations of the d shells' natural orbitals, out of 1 for each spin, with U = 2.3 eV on Co and 1.4 eV on Ti: Co, majority 1.00, 0.99 × 2, 0.98 × 2 and minority 0.98, 0.96 × 2, 0.06, 0.05; Ti, majority 0.99, 0.27, 0.19, 0.13 × 2 and minority 0.22, 0.19, 0.12 × 2, 0.08.", "The electrons with a U may settle in several states, and this is the lowest that a search found in this cell.", "Whether the band gap is direct is left open, since the calculated cell is nearly 32 copies of a smaller one, whose bands it folds together."]}, "run_times": {"relaxation_and_ground_state": ["The learned potential PET-OMat, first guess at the structure, which DFT may not use (64 atoms): 11 s on 4 vCPUs (AMD EPYC).", "r²SCAN+U single point, 8 runs: from 25 s (64 atoms, 3×3×3 k-mesh, light settings) to 3.8 min (128 atoms, 8 k-points, spin-polarised, light settings) on 4 vCPUs, summing to 9.0 min.", "r²SCAN+U single point, 10 runs (spin-polarised): from 18 s (64 atoms, 3×3×3 k-mesh, light settings) to 7.2 min (128 atoms, 64 k-points) on 16 vCPUs, summing to 17 min.", "r²SCAN+U single point (128 atoms, 8 k-points, spin-polarised, light settings): 5 s on one H100 GPU.", "r²SCAN+U search for the lowest filling of the orbitals, 2 runs (64 atoms, 4 k-points, spin-polarised, light settings): 28 s to 5.7 min each on 4 vCPUs.", "r²SCAN+U relaxation (64 atoms, 3×3×3 k-mesh, spin-polarised, 6 steps): 5 s on one H100 GPU.", "r²SCAN+U single point with band energies, 2 runs (64 atoms, 128 k-points, spin-polarised): 6 s (bands at 49 k-points) and 6 s (bands at 52 k-points) on one H100 GPU.", "r²SCAN+U single point with band energies (64 atoms, 128 k-points, bands at 36 k-points, spin-polarised): 86 s on 16 vCPUs (AMD EPYC).", "Together these used 6.0 vCPU-hours and 21 s of an H100."]}}